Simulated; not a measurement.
{"step": "Rh(C2H4)2(Cp)* → Rh(C2H4)2* + (Cp)*", "covered_by": "H*, 20 in the cell, or 12.7 a nm²", "abbreviations": {"Cp": "cyclopentadienyl, C5H5"}, "face": "Rh(111)", "about": "Part of a network of reactions for the thermal atomic layer deposition of Rh on itself. The slab was cut from the crystal at rev-vdW-DF2's lattice (a = 3.811 Å), and is 6.6 Å thick, with its lowest 50% of atoms held. In rev-vdW-DF2's tests of this slab with Cl, CO and an adatom, a finer k-mesh than the energies' moved an energy of adsorption by up to 0.01 eV (0.6%), a wider cell (where the site was the same) by 0.04 eV (2.1%), and more held layers by 0.06 eV (3.0%), where the percentages are of those energies' mean size. The clean slab has no moment in rev-vdW-DF2, but r²SCAN+rVV10 has a magnetic state that is 3 meV an atom lower, which isn't used.", "method": "Plane-wave PAW DFT in our DFT code. rev-vdW-DF2 made the structures and vibrations, from starts that learned potentials proposed, and r²SCAN+rVV10, optB88-vdW and RPBE are single points on those structures. optB88-vdW is close kin to rev-vdW-DF2, so their agreement shows little. RPBE has no dispersion, so it binds large fragments too weakly, to the slab and to each other. A star marks what is adsorbed. Energies are electronic, with no zero-point energy unless they say so. PET-MAD ran with D3 dispersion. The slab is Rh100, with its lowest 50 atoms held, in a cell of 1.57 nm² by 27.5 Å, with a dipole correction. Its k-mesh is 2×2 shifted for structures and 3×3 for energies, which are extrapolated from a Gaussian smearing of 0.2 eV. Each energy had a search for lower electronic states. rev-vdW-DF2's also tested for a magnet, and the other methods have spin only where it found one. In a bond or a structure the slab's atoms are marked (s) and the layer's (l), and z is from the slab's highest atom under the layer alone. Atoms count as bonded within 1.22 times the sum of their covalent radii plus 0.1 Å, and hollows of different stacking aren't told apart. Wavenumbers are with the slab held still, so by the reduced mass the stretch of a bond to one of its atoms is too low, by up to about half where that atom is much the lighter. The layer is held still too, so the stretch of a heavy atom's bond to one of its light atoms can be several times too low. The layer's copies are spectators, and whatever the equation names is added to them. Every structure has that same count, which stay whole on the slab but are arranged anew, and its energy is taken against the layer alone, as its own search arranged it, which needn't be the lowest way. What is added can squeeze the spectators into the rest of a small cell, which can cost more than on a wide face at this coverage. Only a metal atom that is added, bare or in a complex, may bond to spectators, and not if one of its ligands is their like. Any other bond to one counts as another species, and so as another step. Whether such a layer would form, or last at a process's temperature, isn't tested here. Each reactant and product is at its lowest found, in a cell of its own with the whole layer. But Rh(C2H4)2(Cp)* was sought by landing the free molecule, so a lower form may lie behind a barrier. A path may pass through such a form, and the values still count from the given one.", "the_layer_alone_in_rev-vdW-DF2": {"copies_by_their_bonds": {"H to 3 Rh": 20}}, "search": "The learned potential PET-MAD began 32 scans, tried tops in 64 further arrangements of the spectators, and refined the lowest. DFT tried 3 of its lowest paths, and a lower one may exist. Moves between sites, of the spectators too, are taken to be faster than the step.", "known_errors": ["Against 15 barriers of small molecules on Ru, Rh, Ir and NiAl, derived from measurements (three are those of functionals that match molecular beams, one of them RPBE), the mean absolute error was 0.41 eV (46% of the mean size) in rev-vdW-DF2, 0.50 (55%) in r²SCAN+rVV10, 0.35 (39%) in optB88-vdW and 0.16 (18%) in RPBE. On average rev-vdW-DF2 put the 7 from the gas 0.56 eV (77%) too low, the 5 splittings on the surface 0.29 eV (31%) too low and the 3 recombinations 0.28 eV (22%) too high. In rev-vdW-DF2, 29 differences between them of over 0.2 eV (0.87 on average) were 58% off, and 86% had the right sign. So rev-vdW-DF2 missed our pass mark (0.2 eV and 25%, with differences under 50% off and 85% right in sign). RPBE met it. Trends between faces are barely tested. No measured case had a halogen, a precursor or a large ligand, or was on Mo or a silicide.", "In all 26 whole reactions that were checked against tabulated enthalpies (of metal halides, carbonyls and RuO₄), all four methods put the way from the gaseous precursor to the film too far uphill, by a mean 1.6 to 1.9 eV a molecule (47% to 57% of the mean size). Their spread doesn't show this error, and how it's shared among the steps is unknown.", "That check is of clean faces. Among spectators only two values were checked, water's binding among O on Ru and CO's barrier to burning among O on Rh (with 0.44 of a layer, against the measured 0.5), and the mean absolute error was 0.18 eV (20% of the mean size) in rev-vdW-DF2, 0.33 (37%) in r²SCAN+rVV10, 0.18 (21%) in optB88-vdW and 0.27 (30%) in RPBE. These are too few for a pass.", "A lower arrangement may exist. A fragment that is no step's reactant has seldom had such a start.", "Of 161 random states and tops on covered faces, a search twice as long from another seed found one lower by over 0.1 eV for 29 (18%), by 1.12 eV at most, and only a higher one for 25. It found one for 1 of the 2 that had none.", "In 14 random cases with no spin in the narrower cells, VASP's r²SCAN+rVV10 gave the saddles' heights over their two ends within 0.008 eV of this program's on average (1.0% of their mean size), and 0.04 eV at worst."], "outcome": "The top is a saddle that was converged on DFT's forces, with a negative curvature along its mode. DFT relaxations from its two sides gave the structures before and after it. Those could stop at 0.05 eV/Å, so either may be a shelf and no true minimum. It's the highest point of a path of several stages, not all of which DFT followed. The saddle's mode hardly changes the reacting Rh–C distance, so it's mainly another motion, such as a turn, a slide or an approach to the slab.", "top_above_the_reactants_eV": {"covered": {"rev-vdW-DF2": 0.48, "r²SCAN+rVV10": 0.46, "optB88-vdW": 0.51, "RPBE": 0.65, "range": "0.19 eV, 36% of their mean size (0.05 eV without RPBE)"}}, "top_above_the_free_molecule_eV": {"covered": {"rev-vdW-DF2": -0.59, "r²SCAN+rVV10": -0.96, "optB88-vdW": -0.59, "RPBE": 1.27, "range": "2.23 eV, 262% of their mean size (0.37 eV without RPBE)", "signs": "differ, but only by RPBE's"}}, "rates": {"about": "By transition-state theory, at kT/h over the highest in free energy of the top and the two sides, with no tunnelling, diffusion or count of equivalent paths. Where two fragments meet, a constant is per site, and is to be multiplied by both coverages. The adsorbate's atoms vibrate harmonically on a rigid slab, with imaginary modes and those under 50 cm⁻¹ raised to that, which understates the entropy of what is loosely bound. They leave out the layer's own vibrations and the entropy of its arrangements. The products apart have no energy here, so no rise to them is counted.", "°C": [200, 300, 400], "forward": {"rev-vdW-DF2_zero_point_change_to_the_top_eV": -0.08, "rev-vdW-DF2_prefactor_over_the_top_at_300_°C_per_s": "2.3e+12", "log10_rate_constant_per_s": {"rev-vdW-DF2": [8.1, 8.9, 9.4], "r²SCAN+rVV10": [8.3, 9.0, 9.5], "optB88-vdW": [7.8, 8.6, 9.2], "RPBE": [6.3, 7.4, 8.1], "range": [2.0, 1.6, 1.4], "range_without_RPBE": [0.5, 0.4, 0.3]}}, "from_the_gas": {"about": "Of an ideal gas that is trapped at every collision, and then either leaves or takes this step, on 15 sites a nm². It assumes a free way to where the path begins, which may be a ready hole in the layer, so the real chance may be orders of magnitude lower.", "collisions_per_site_and_s_at_10_Pa": [5400.0, 4900.0, 4500.0], "log10_chance_per_collision_if_the_way_in_is_free": {"rev-vdW-DF2": [0.0, 0.0, -0.2], "r²SCAN+rVV10": [0.0, 0.0, 0.0], "optB88-vdW": [0.0, 0.0, -0.2], "RPBE": [-17.7, -15.4, -13.7], "range": [17.7, 15.4, 13.7], "range_without_RPBE": [0.0, 0.0, 0.2]}}}, "in_rev-vdW-DF2": {"apart": {"Rh(C2H4)2(Cp)*": "C to 1 Rh (×3)"}, "along_the_path": {"before": {"eV_against_the_top_on_the_structures_mesh": -0.12, "parting_Rh1–C18_Å": 2.1, "bonded": "C to 1 Rh (×4)"}, "top": {"eV_against_the_top_on_the_structures_mesh": 0.0, "parting_Rh1–C18_Å": 2.28, "bonded": "C to 1 Rh (×5)"}, "after": {"eV_against_the_top_on_the_structures_mesh": -2.05, "parting_Rh1–C18_Å": 4.39, "bonded": "Rh to 3 Rh; C to 1 Rh (×5); Rh to a spectator's H (×2)"}}, "at_the_top": {"bonds_to_the_slab_Å": {"C14–Rh(s)": [2.21], "C16–Rh(s)": [2.11], "C18–Rh(s)": [2.36], "C20–Rh(s)": [2.12], "C22–Rh(s)": [2.27]}, "own_bonds_Å": {"Rh1–C2": 2.14, "Rh1–C5": 2.11, "C2–C5": 1.41, "Rh1–C8": 2.13, "Rh1–C11": 2.14, "C8–C11": 1.41, "Rh1–C16": 2.3, "C14–C16": 1.48, "Rh1–C18": 2.28, "C16–C18": 1.47, "C18–C20": 1.47, "C14–C22": 1.43, "C20–C22": 1.47}, "bader_charge_e": 0.12, "bader_charges_e": {"Rh1": 0.42, "C2": -0.09, "C5": -0.07, "C8": -0.07, "C11": -0.09, "C14": -0.07, "C16": -0.2, "C18": -0.22, "C20": -0.07, "C22": -0.07}, "work_function_eV": {"the_layer_alone": 5.44, "with_it": 4.21}, "wavenumbers_cm-1": "91i 21 36 50 63 80 104 115 145 166 193 198 231 311 378 387 400 438 454 477 581 601 643 670 682 752 756 777 795 803 805 871 887 894 901 918 921 956 961 966 972 987 1034 1169 1179 1181 1209 1213 1240 1264 1298 1343 1417 1425 1489 1496 2645 2807 3005 3007 3011 3015 3065 3077 3079 3099 3099 3106 3112", "to_the_nearest_spectators_Å": ["H19–H(l) 2.20", "H19–H(l) 2.27", "H23–H(l) 2.71"], "structure_Å": "Rh1 0.00 0.00 3.80; C2 -2.07 0.35 4.22; H3 -2.68 -0.43 3.74; H4 -2.33 1.37 3.94; C5 -1.37 0.07 5.40; H6 -1.13 0.88 6.10; H7 -1.41 -0.92 5.86; C8 0.60 2.00 4.24; H9 1.01 2.43 3.32; H10 -0.23 2.56 4.67; C11 1.35 1.12 5.03; H12 1.15 1.00 6.09; H13 2.36 0.83 4.71; C14 2.11 -1.96 2.19; H15 3.09 -1.83 2.66; C16 1.17 -0.83 2.00; H17 1.41 0.23 2.24; C18 -0.20 -1.37 1.99; H19 -1.13 -0.78 2.22; C20 -0.08 -2.84 2.05; H21 -0.86 -3.46 2.49; C22 1.34 -3.16 2.20; H23 1.68 -4.11 2.63; Rh(s) 2.44 -2.92 0.23; Rh(s) 1.21 -0.59 -0.10; Rh(s) -1.45 -0.68 0.11; Rh(s) -0.20 -3.01 -0.06; H(l) -1.51 0.98 0.95; H(l) -2.90 -1.45 0.96; H(l) 2.51 -6.07 0.95"}}, "notes": ["The clean face's top is no saddle.", "In RPBE the reactant lies above the free molecule at this structure, so barriers and rates from that state mean little there."], "doubts": ["The barrier to getting through the layer from the gas has no estimate here, and may be what limits this step."], "run_times": ["a search for a fragment's layers with the learned potential PET-MAD (137 atoms): 1,607 s on 16 vCPUs (AMD EPYC).", "anneals by molecular dynamics, and relaxations with a learned potential, and not DFT (120 atoms): 125 s on one shared H100.", "relaxations with a learned potential, and not DFT (120 atoms): 1 s on one shared H100.", "rev-vdW-DF2 relaxation of a slab in our DFT code, 4 runs (120 atoms): 61 to 103 s each on 16 vCPUs (AMD EPYC).", "rev-vdW-DF2 single point on a slab in our DFT code, with a search for lower electronic states, 4 runs (120 to 143 atoms): 51 to 1,265 s each on 16 vCPUs (AMD EPYC).", "a search for a fragment's poses with the learned potential PET-MAD (123 atoms): 1,338 s on 16 vCPUs (AMD EPYC).", "a search for a step's saddles with the learned potential PET-MAD, 2 runs (123 to 143 atoms): 3,791 to 6,874 s each on 16 vCPUs (AMD EPYC, Intel Xeon).", "a search for a fragment's poses among spectators with the learned potential PET-MAD (143 atoms): 1,016 s on 16 vCPUs (Intel Xeon).", "rev-vdW-DF2 search for a saddle and its ends in our DFT code, with the learned potential PET-MAD choosing the steps (143 atoms): 13,388 s on 16 vCPUs (AMD EPYC).", "r²SCAN+rVV10 single point on a slab in our DFT code, with a search for lower electronic states, 2 runs (120 to 143 atoms): 568 s each on 16 vCPUs (AMD EPYC, Intel Xeon).", "optB88-vdW single point on a slab in our DFT code, with a search for lower electronic states, 2 runs (120 to 143 atoms): 106 to 185 s each on 16 vCPUs (AMD EPYC).", "RPBE single point on a slab in our DFT code, with a search for lower electronic states, 2 runs (120 to 143 atoms): 122 to 128 s each on 16 vCPUs (AMD EPYC, Intel Xeon).", "rev-vdW-DF2 force constants of an adsorbate by finite differences in our DFT code, 4 runs (143 atoms): 1,164 to 5,934 s each on 16 vCPUs (AMD EPYC, Intel Xeon)."]}